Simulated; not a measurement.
{"series": "on bare monoclinic ZrO₂(-111): MCl₃ dissociates at its bond to Cl", "what_changes": "the central atom M", "about": "These values are gathered from the members' own records, and the series may have further members that aren't given here. A pair of members is compared in the methods that have both. The methods disagree on it if two put it in opposite orders, each by more than any stated margin, and it's otherwise too close to tell if one is within that margin. Signs are counted likewise. A percentage is null where the mean size is within the margin. Agreement between methods doesn't show that they're right.", "quantities": [{"quantity": "the adsorption energy, in eV", "methods_and_checks": ["Plane-wave PAW DFT on slabs in VASP 6.6.1, with no zero-point terms. A learned potential proposed the structures, r²SCAN+rVV10 converged them, and any other method is a single point on those. This sort of step missed our check against measurements. Against 2 measured activation energies of water's and methanol's sticking on Si(001), with zero-point terms added, r²SCAN+rVV10 was off by 0.45 eV on average (123% of their mean size), and too low in each. On the same structures the error was 0.27 eV (74%) in HSE06-D3(BJ), 0.33 eV (92%) in rev-vdW-DF2, 0.15 eV (40%) in RPBE. An apparent activation energy of sticking is only a rough measure of the saddle's energy from the gas. No precursor was checked. These checks, and any counts of repeated searches, are from calculations in our DFT code, another code. On our DFT code's structures for 81 cases, VASP's barriers and energies differed from that code's by a mean 0.016 eV in r²SCAN+rVV10 (1.4% of their mean size), by 0.009 eV or less in HSE06-D3(BJ) and RPBE (under 1%), and by 0.031 eV in rev-vdW-DF2 (3%). In the 38 quickest of 64 cases that were repeated whole, r²SCAN+rVV10's values differed by a median 0.013 eV (1%). But three of those searches ended with another path or site, and had values up to fourfold, or 1.5 eV, apart. RPBE has no dispersion term, so can put a state that dispersion binds, as it does a large adsorbed molecule, far too high. The methods' agreement is therefore also counted without it."], "members": [{"member": "Al (monomer)", "note": "Its own record lists a doubt. Its path starts with one bond already parted, for which no saddle was located.", "r²SCAN+rVV10": -3.52, "HSE06-D3(BJ)": -3.72, "rev-vdW-DF2": -3.15, "RPBE": -1.96}, {"member": "B", "r²SCAN+rVV10": -2.85, "HSE06-D3(BJ)": -3.07, "rev-vdW-DF2": -2.57, "RPBE": -1.31}], "agreement": {"margin": 0.03, "all methods but RPBE": {"on_each_member's_sign": {"agree": 2, "disagree": 0}, "on_each_pair's_order": {"agree": 1, "disagree": 0}}, "all methods": {"on_each_member's_sign": {"agree": 2, "disagree": 0}, "on_each_pair's_order": {"agree": 1, "disagree": 0}}, "HSE06-D3(BJ) against r²SCAN+rVV10": {"on_each_member's_sign": {"agree": 2, "disagree": 0}, "on_each_pair's_order": {"agree": 1, "disagree": 0}, "mean_difference": -0.21, "mean_absolute_difference_as_percent_of_the_mean_size": 6.6, "mean_absolute_difference_in_changes_between_members_as_percent_of_their_mean_size": 3.0}, "rev-vdW-DF2 against r²SCAN+rVV10": {"on_each_member's_sign": {"agree": 2, "disagree": 0}, "on_each_pair's_order": {"agree": 1, "disagree": 0}, "mean_difference": 0.325, "mean_absolute_difference_as_percent_of_the_mean_size": 10.2, "mean_absolute_difference_in_changes_between_members_as_percent_of_their_mean_size": 13.4}, "RPBE against r²SCAN+rVV10": {"on_each_member's_sign": {"agree": 2, "disagree": 0}, "on_each_pair's_order": {"agree": 1, "disagree": 0}, "mean_difference": 1.55, "mean_absolute_difference_as_percent_of_the_mean_size": 48.7, "mean_absolute_difference_in_changes_between_members_as_percent_of_their_mean_size": 3.0}}}, {"quantity": "the reaction energy, in eV", "methods_and_checks": ["Plane-wave PAW DFT on slabs in VASP 6.6.1, with no zero-point terms. A learned potential proposed the structures, r²SCAN+rVV10 converged them, and any other method is a single point on those. This sort of step missed our check against measurements. Against 2 measured activation energies of water's and methanol's sticking on Si(001), with zero-point terms added, r²SCAN+rVV10 was off by 0.45 eV on average (123% of their mean size), and too low in each. On the same structures the error was 0.27 eV (74%) in HSE06-D3(BJ), 0.33 eV (92%) in rev-vdW-DF2, 0.15 eV (40%) in RPBE. An apparent activation energy of sticking is only a rough measure of the saddle's energy from the gas. No precursor was checked. These checks, and any counts of repeated searches, are from calculations in our DFT code, another code. On our DFT code's structures for 81 cases, VASP's barriers and energies differed from that code's by a mean 0.016 eV in r²SCAN+rVV10 (1.4% of their mean size), by 0.009 eV or less in HSE06-D3(BJ) and RPBE (under 1%), and by 0.031 eV in rev-vdW-DF2 (3%). In the 38 quickest of 64 cases that were repeated whole, r²SCAN+rVV10's values differed by a median 0.013 eV (1%). But three of those searches ended with another path or site, and had values up to fourfold, or 1.5 eV, apart. RPBE has no dispersion term, so can put a state that dispersion binds, as it does a large adsorbed molecule, far too high. The methods' agreement is therefore also counted without it."], "members": [{"member": "Al (monomer)", "note": "Its own record lists a doubt.", "r²SCAN+rVV10": -3.61, "HSE06-D3(BJ)": -3.84, "rev-vdW-DF2": -3.18, "RPBE": -1.6}, {"member": "B", "r²SCAN+rVV10": -2.86, "HSE06-D3(BJ)": -2.99, "rev-vdW-DF2": -2.54, "RPBE": -1.28}], "agreement": {"margin": 0.03, "all methods but RPBE": {"on_each_member's_sign": {"agree": 2, "disagree": 0}, "on_each_pair's_order": {"agree": 1, "disagree": 0}}, "all methods": {"on_each_member's_sign": {"agree": 2, "disagree": 0}, "on_each_pair's_order": {"agree": 1, "disagree": 0}}, "HSE06-D3(BJ) against r²SCAN+rVV10": {"on_each_member's_sign": {"agree": 2, "disagree": 0}, "on_each_pair's_order": {"agree": 1, "disagree": 0}, "mean_difference": -0.18, "mean_absolute_difference_as_percent_of_the_mean_size": 5.6, "mean_absolute_difference_in_changes_between_members_as_percent_of_their_mean_size": 13.3}, "rev-vdW-DF2 against r²SCAN+rVV10": {"on_each_member's_sign": {"agree": 2, "disagree": 0}, "on_each_pair's_order": {"agree": 1, "disagree": 0}, "mean_difference": 0.375, "mean_absolute_difference_as_percent_of_the_mean_size": 11.6, "mean_absolute_difference_in_changes_between_members_as_percent_of_their_mean_size": 14.7}, "RPBE against r²SCAN+rVV10": {"on_each_member's_sign": {"agree": 2, "disagree": 0}, "on_each_pair's_order": {"agree": 1, "disagree": 0}, "mean_difference": 1.79, "mean_absolute_difference_as_percent_of_the_mean_size": 55.5, "mean_absolute_difference_in_changes_between_members_as_percent_of_their_mean_size": 57.3}}}]}